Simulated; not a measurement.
{"material": "amorphous Nb₃₅Ta₂₄Ti₁₆Te₂₅ oxide", "nominal_atomic_percent": {"Nb": 10.62, "O": 69.65, "Ta": 7.28, "Te": 7.59, "Ti": 4.86}, "how_its_cells_were_made": "The learned potential PET-MAD-S 1.6 cooled 6 melts of about 100 atoms (starting temperature 3300 to 4500 K) at 72 to 99 K/ps, with its pressure corrected to DFT's, to 45% of their starting temperature, and then to 300 K in a few ps. VASP, in r²SCAN+rVV10 without spin, then relaxed each glass's atoms and volume at 0 K. Springs kept the hot anions from pairing. So fast a quench leaves more disorder than a real glass has, and the composition may really crystallise or unmix.", "cell": "Number 4 of 6. One cell's values scatter about the glass's.", "atoms_in_the_cell": {"Nb": 11, "O": 71, "Ta": 7, "Te": 8, "Ti": 5}, "structure": {"method": "A learned potential's quench, last relaxed in r²SCAN+rVV10 by our DFT code.", "cubic_cell_side_angstrom": 11.392, "positions_angstrom": {"Nb": [[8.97, 10.74, 0.07], [0.36, 2.75, 11.3], [9.49, 0.08, 6.6], [5.05, 8.42, 8.25], [1.71, 4.1, 2.48], [4.17, 0.91, 9.47], [5.68, 0.45, 1.19], [7.58, 5.0, 3.61], [2.11, 7.32, 9.35], [3.23, 4.32, 8.78], [0.84, 1.99, 8.17]], "O": [[3.97, 2.92, 9.79], [1.15, 10.35, 0.41], [1.8, 2.61, 1.2], [8.39, 10.14, 5.66], [1.4, 10.03, 7.24], [5.77, 6.88, 7.58], [4.47, 8.99, 3.88], [10.36, 5.35, 7.01], [5.9, 7.61, 1.92], [0.35, 7.57, 6.11], [3.48, 5.85, 9.84], [9.17, 1.9, 6.19], [0.47, 8.15, 8.98], [5.95, 1.08, 10.61], [6.29, 4.93, 2.07], [5.13, 10.01, 0.75], [7.74, 0.08, 7.89], [5.5, 8.25, 10.05], [1.06, 1.55, 6.34], [2.8, 8.93, 10.27], [10.33, 8.77, 4.24], [9.97, 9.86, 10.2], [4.96, 0.21, 3.02], [0.11, 3.21, 3.4], [3.55, 0.28, 11.17], [1.31, 3.56, 9.58], [1.87, 9.72, 4.59], [6.64, 0.66, 5.46], [1.39, 5.72, 8.41], [5.59, 1.41, 8.1], [7.07, 2.98, 3.7], [10.75, 0.66, 8.01], [9.06, 4.15, 2.35], [7.72, 9.38, 0.25], [8.43, 6.6, 3.4], [2.29, 3.96, 4.35], [8.15, 2.86, 8.65], [1.41, 6.01, 2.8], [10.38, 2.07, 1.14], [2.26, 3.4, 7.26], [4.39, 2.53, 5.53], [8.86, 7.39, 5.91], [9.93, 6.49, 0.81], [7.43, 0.33, 1.44], [10.83, 11.13, 5.31], [4.63, 4.55, 7.59], [8.91, 4.46, 5.1], [0.33, 8.42, 1.98], [7.82, 5.22, 7.63], [6.92, 3.34, 6.43], [10.29, 9.69, 7.45], [10.05, 10.66, 1.61], [6.31, 5.51, 4.97], [8.61, 0.87, 10.46], [9.81, 6.09, 9.49], [0.37, 1.34, 10.16], [4.27, 10.99, 5.85], [5.12, 2.36, 1.52], [2.7, 10.41, 2.29], [0.45, 4.63, 1.07], [10.47, 4.0, 10.49], [7.47, 6.74, 11.05], [2.54, 1.05, 4.21], [3.3, 8.05, 1.36], [2.51, 1.03, 8.62], [3.56, 4.62, 1.84], [6.17, 9.33, 6.99], [3.27, 7.92, 7.91], [1.32, 6.8, 11.13], [10.69, 3.29, 7.95], [4.66, 10.56, 8.62]], "Ta": [[3.13, 9.87, 0.46], [3.56, 10.82, 4.08], [5.85, 11.19, 6.96], [0.39, 6.64, 1.27], [0.45, 9.5, 5.75], [2.54, 2.51, 5.46], [8.88, 3.74, 6.96]], "Te": [[5.09, 4.09, 0.88], [0.49, 10.3, 2.18], [8.47, 8.66, 4.49], [8.9, 5.41, 11.0], [0.14, 10.06, 8.88], [4.27, 7.46, 2.85], [9.82, 2.55, 2.89], [10.45, 6.37, 5.41]], "Ti": [[11.17, 4.9, 8.86], [6.2, 2.36, 5.09], [6.21, 5.23, 6.82], [7.37, 1.39, 9.19], [6.46, 8.13, 0.21]]}}, "density": {"method": "The volume that VASP's r²SCAN+rVV10 gave after the learned potential's quench.", "known_error": "It was 4% from the measured density (root mean square) in 45 oxide glasses and dense films.", "g_per_cm3": 5.26}, "thermal_conductivity": {"method": "Calculated by the harmonic theory of Allen and Feldman, in r²SCAN+rVV10 without spin, by our plane-wave PAW DFT code. That relaxed the cell's atoms again at its volume, to 0.003 eV/Å, and found its force constants by perturbation theory, at 500 eV and Γ. They were interpolated to 4×4×4 wavevectors, with the long-ranged forces of the Born charges. A mode's diffusivity sums its couplings to the others by the heat flux, and we gave that sum's delta function a Gaussian's standard deviation of 1.1 meV, which is four spacings of the lower half of the modes. The modes have Bose–Einstein statistics, and the structure is frozen at every temperature. Anharmonicity, the long free paths of sound waves, any electrons' heat and a film's interfaces are left out.", "known_error": "It usually reads low, and it failed its check on films. For about 55 bulk oxide glasses at room temperature, it gave a median 0.8 of the measured value, and 0.65 to 1.1 for eight in ten. About a quarter of those were measured as diffusivities, which we multiplied by our own heat capacities. For 19 oxide and nitride films the median was 0.8 too, but that range was 0.5 to 1.6, and it predicted the changes between one laboratory's films no better than assuming none. In–Zn and In–Ga–Zn oxides read 0.45 to 0.75, and no oxide of Hf or Zr could be checked. Other temperatures are nearly unchecked, and the cold values can be much lower still, as Si₃N₄'s was at 100 K.", "at_300_k_w_per_m_k": 0.632, "along_x_y_and_z_at_300_k_w_per_m_k": [0.649, 0.657, 0.592], "by_temperature_w_per_m_k": {"100 K": 0.328, "150 K": 0.444, "200 K": 0.527, "250 K": 0.588, "300 K": 0.632, "400 K": 0.69, "500 K": 0.724, "600 K": 0.744}}, "dielectric_response": {"method": "Perturbation theory in r²SCAN+rVV10 by our DFT code, on a shifted 2×2×2 mesh, with the ions' part from the harmonic modes at Γ. One soft mode can dominate that part in a cell.", "known_error": "These weren't themselves checked against measurements. In 356 oxide cells both constants were a median 2% above those of a method in VASP, whose static constant erred by about 25% against measured oxides. That one was 1.6 to 1.8 times too high for five of nine films with much La or Zr, and only 0.4 to 0.6 of the four highest measured constants, those of Nb₂O₅, SrTa₂O₆, LaLuO₃ and a bismuth borate.", "electronic_dielectric_constant": 4.51, "static_dielectric_constant": 21.6, "mean_born_charges_e": {"Nb": 6.42, "O": -2.45, "Ta": 6.38, "Te": 4.26, "Ti": 4.92}}, "run_times": ["r²SCAN+rVV10 relaxation, perturbation theory with a field and Allen–Feldman sums in our DFT code (102 atoms): 634 s on 16 vCPUs (AMD EPYC)."]}